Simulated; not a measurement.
{"formula": "Ni2MnSn", "space_group": "Fm-3m", "property": "relaxed structure and ground state", "method": {"name": "RPBE", "program": "dft", "in_general": "The crystal is relaxed with density functional theory in a plane-wave PAW code, using RPBE, a GGA functional, with spin. DFT starts from a learned potential's guess (PET-MAD or PET-OMat) where that lies near the starting structure, and from the starting structure too where the guess goes far. A few collinear magnetic orders are tried wherever a moment survives, and the relaxation keeps the starting symmetry unless such an order lowers it. All this is at 0 K, for perfectly ordered crystals, without zero-point energy, spin–orbit coupling, a Hubbard U or long-range dispersion forces."}, "values": {"volume_Å3_per_atom": 14.34, "density_g_per_cm3": 8.43, "formation_energy_eV_per_atom": -0.172, "band_gap_eV": 0.0, "magnetic_order": "ferromagnetic", "net_spin_moment_μB_per_formula_unit": 4.19, "largest_atomic_spin_moment_μB": 3.65}, "structure": {"cell": {"a": 6.121}, "sites": [["Ni", "8c", 0.25, 0.25, 0.25], ["Mn", "4a", 0, 0, 0], ["Sn", "4b", 0.5, 0.5, 0.5]], "relaxed_in": "RPBE", "starting_structure": "a measured one from the Crystallography Open Database", "before_relaxation": {"space_group": "Fm-3m", "cell": {"a": 6.06}, "sites": [["Ni", "8c", 0.25, 0.25, 0.25], ["Mn", "4a", 0, 0, 0], ["Sn", "4b", 0.5, 0.5, 0.5]]}}, "measured": ["Measured at an unlisted temperature: a = 6.060 Å (Physica Status Solidi, Sectio A: Applied Research 76, K117, 1983; COD 1537755). The relaxed volume is 3.0% larger."], "notes_on_the_results": {"notes": ["Relaxed Ni₂MnSn: space group Fm-3m, 4 atoms in the primitive cell, 14.34 Å³ per atom, 8.43 g/cm³", "Neighbours: Ni has 4 Mn at 2.65 Å, 4 Sn at 2.65 Å and 6 Ni at 3.06 Å. Mn has 8 Ni at 2.65 Å and 6 Sn at 3.06 Å. Sn has 8 Ni at 2.65 Å and 6 Mn at 3.06 Å.", "Formation energy: −0.172 eV per atom, from ferromagnetic fcc Ni (space group Fm-3m), α-Mn (space group I-43m, taken as ferrimagnetic, unlike the real metal) and grey Sn (space group Fd-3m).", "Magnetism: ferromagnetic, with a net moment of 4.19 μB per formula unit (μ₀M = 0.851 T). The moments within atomic spheres, whose radii are about 0.4 of each atom's shortest bond and so grow with it, are Ni 0.24, Mn 3.65 μB.", "This is the lowest state found from five collinear starts. On the structure relaxed from parallel spins, rougher runs with fewer k-points give the states these energies in meV per Mn, by the share of Mn–Mn pairs that are opposed: parallel, 0; 1/4 at 4.33 Å and half at 6.12 Å, +44; 2/3 at 4.33 Å and 1/3 at 6.12 Å, +61; half at 4.33 Å and all at 6.12 Å, +65. With each relaxed and with the full k-points, the best other state of short period lies 66 meV per Mn higher. An order that turns over less often, as with two layers up and two down, or unevenly, as with one spin in four, lies closer to parallel spins, at +44 meV per Mn in the rougher runs, but isn't counted as the best other state. The list leaves out further states, from +89 up.", "Band gap (RPBE): none, so it is a metal. The density of states at the Fermi level, averaged over about 0.1 eV, is 0.60 per eV per atom. Its spin polarisation is 21%, in favour of the minority spin."]}, "run_times": {"this_calculation": ["RPBE single point, 7 runs (spin-polarised): from 3 s (4 atoms, 6×6×6 k-mesh) to 10 s (8 atoms, 864 k-points) on 4 vCPUs (AMD EPYC), summing to 44 s.", "RPBE relaxation, 2 runs (4 atoms, spin-polarised, 5 steps): 5 s (9×9×9 k-mesh) and 10 s (15×15×15 k-mesh) on 4 vCPUs (AMD EPYC).", "RPBE relaxation (8 atoms, 392 k-points, spin-polarised, 5 steps): 7 s on 16 vCPUs (AMD EPYC).", "RPBE single point with band energies (4 atoms, 15×15×15 k-mesh, bands at 132 k-points, spin-polarised): 7 s on 4 vCPUs (AMD EPYC).", "Together these used 6.3 vCPU-minutes."]}}